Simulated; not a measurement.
{"formula": "ScFe2", "space_group": "P6_3/mmc", "property": "relaxed structure and ground state", "method": {"name": "vdW-DF3-opt2", "program": "VASP 6.6.1", "in_general": "The crystal is relaxed with density functional theory in VASP, a plane-wave PAW code, using vdW-DF3-opt2, a nonlocal van der Waals functional, with spin. DFT starts from a learned potential's guess (PET-MAD or PET-OMat) where that lies near the starting structure, and from the starting structure too where the guess goes far. A few collinear magnetic orders are tried wherever a moment survives, and the relaxation keeps the starting symmetry unless such an order lowers it. All this is at 0 K, for perfectly ordered crystals, without zero-point energy, spin–orbit coupling or a Hubbard U. VASP gives the energies, forces and stresses, and our own optimiser moves the atoms and the cell, with the stress corrected for the finite cutoff.", "caveats": ["This functional's exchange is a GGA's, which makes a magnetic insulator's gap far too narrow, or closes it. In our test rev-vdW-DF2 gave NiCl₂ 1.0 eV, where HSE06 gave 4.2."]}, "notes": ["This functional's exchange is a GGA's, which makes a magnetic insulator's gap far too narrow, or closes it. In our test rev-vdW-DF2 gave NiCl₂ 1.0 eV, where HSE06 gave 4.2."], "values": {"volume_Å3_per_atom": 13.5, "density_g_per_cm3": 6.42, "formation_energy_eV_per_atom": -0.293, "band_gap_eV": 0.0, "magnetic_order": "ferromagnetic", "net_spin_moment_μB_per_formula_unit": 2.45, "largest_atomic_spin_moment_μB": 1.54}, "structure": {"cell": {"a": 4.847, "c": 7.961}, "sites": [["Sc", "4f", "1/3", "2/3", 0.0628], ["Fe", "2a", 0, 0, 0], ["Fe", "6h", 0.8319, 0.6638, 0.25]], "relaxed_in": "vdW-DF3-opt2", "starting_structure": "a calculated one from the Materials Project", "before_relaxation": {"space_group": "P6_3/mmc", "cell": {"a": 4.988, "c": 8.138}, "sites": [["Sc", "4f", "1/3", "2/3", 0.0633], ["Fe", "2a", 0, 0, 0], ["Fe", "6h", 0.8331, 0.6662, 0.25]]}}, "notes_on_the_results": {"notes": ["Relaxed ScFe₂: space group P6_3/mmc, 12 atoms in the primitive cell, 13.50 Å³ per atom, 6.42 g/cm³", "Neighbours: Sc has 12 Fe (3 at 2.84 and 9 at 2.85 Å) and 4 Sc (3 at 2.97 and 1 at 2.98 Å). Fe1 has 6 Fe at 2.44 Å and 6 Sc at 2.84 Å [icosahedron]. Fe2 has 6 Fe (2 at 2.40 and 4 at 2.44 Å) and 6 Sc at 2.85 Å [icosahedron].", "Formation energy: −0.293 eV per atom, from hcp Sc (space group P6_3/mmc) and ferromagnetic bcc Fe (space group Im-3m).", "Magnetism: ferromagnetic, with a net moment of 2.45 μB per formula unit (μ₀M = 0.705 T). The moments within atomic spheres, whose radii are about 0.4 of each atom's shortest bond and so grow with it, are Sc −0.31, Fe1 1.40, Fe2 1.54 μB. The opposed moments on Sc are too small to count in the order's name, and over 0.5 μB they would make it ferrimagnetic.", "This is the lowest state found from 17 collinear starts. On the structure relaxed from parallel spins, rougher runs with fewer k-points give the states these energies in meV per Fe, by the share of pairs that are opposed: parallel, 0; none of Fe2–Fe2 at 2.40 Å, half of Fe1–Fe2 at 2.44 Å and none of Fe2–Fe2 at 2.44 Å, +42; 2/3 of Fe2–Fe2 at 2.40 Å, none of Fe1–Fe2 at 2.44 Å and none of Fe2–Fe2 at 2.44 Å, +49. With each relaxed and with the full k-points, the best other state lies 39 meV per Fe higher. The list leaves out further states, from +70 up.", "Band gap (vdW-DF3-opt2): none, so it is a metal. The density of states at the Fermi level, averaged over about 0.1 eV, is 0.85 per eV per atom. Its spin polarisation is 30%, in favour of the majority spin."]}, "run_times": {"this_calculation": ["VASP, vdW-DF3-opt2 single point, 16 runs (12 atoms): from 2.1 min (196 k-points, light settings) to 87 min (196 k-points, spin-polarised, light settings) on 16 vCPUs, summing to 4.0 h.", "VASP, vdW-DF3-opt2 single point, 6 runs (24 atoms, 96 k-points, spin-polarised, light settings): 17 min to 3.7 h each on 32 vCPUs, summing to 12 h.", "The learned potential PET-OMat, finite-difference Hessian to precondition DFT's relaxation, 7 runs (12 atoms): 9 to 13 s each on 4 vCPUs (AMD EPYC), summing to 81 s.", "VASP, vdW-DF3-opt2 relaxation, 7 runs (12 atoms, spin-polarised): from 17 min (320 k-points, 3 steps) to 63 min (144 k-points, 5 steps) on 16 vCPUs, summing to 3.7 h.", "VASP, vdW-DF3-opt2 single point with band energies (12 atoms, 320 k-points, bands at 88 k-points, spin-polarised): 16 min on 16 vCPUs (Intel Xeon).", "Together these used 501 vCPU-hours."]}}